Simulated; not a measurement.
{"formula": "Hf2ZrPtAu2Al3", "space_group": "Amm2", "property": "Bader charges", "method": {"name": "r²SCAN, with Bader's analysis of the density", "program": "our DFT code", "known_error": "In our tests on over 100 crystals, our DFT code's and VASP's mean charges of an element differed by 0.01 e in the median, and by about 0.3 e at most, in perchlorates, where our DFT code's match a calculation with all the electrons."}, "notes": ["A Bader charge is not an oxidation state: in a salt it's usually smaller, and in an alloy it also counts how the atoms share the space.", "Our own script averages the atoms' charges, and gives any maximum of the density on a bond between two like atoms of a non-metal or metalloid to those atoms.", "Electrons between the atoms, as in an electride, count as an atom's unless the density has a maximum there.", "The values leave out spin–orbit coupling."], "values": {"mean_charges_e": {"Hf": 1.75, "Zr": 1.69, "Pt": -3.92, "Au": -3.06, "Al": 1.62}, "mean_basin_volumes_Å3": {"Hf": 14.2, "Zr": 14.3, "Pt": 33.5, "Au": 30.5, "Al": 8.2}}, "structure": {"cell": {"a": 4.102, "b": 11.735, "c": 6.722}, "sites": [["Hf", "4d", 0, 0.2062, 0], ["Zr", "2a", 0, 0, 0.3793], ["Pt", "2a", 0, 0, 0.7984], ["Au", "4e", 0.5, 0.1686, 0.2924], ["Al", "2b", 0.5, 0, 0.0384], ["Al", "4e", 0.5, 0.1211, 0.6711]], "relaxed_in": "r²SCAN", "starting_structure": "a calculated one from the Open Quantum Materials Database"}, "ground_state": {"method": "r²SCAN", "program": "our DFT code", "energy_above_hull_meV_per_atom": 0, "magnetic_order": "none"}, "run_times": {"this_property": ["Our DFT code, r²SCAN single point with Bader charges (9 atoms, 540 k-points): 60 s on 4 vCPUs (AMD EPYC)."]}}